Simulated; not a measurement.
{"formula": "Ca2Sn", "space_group": "Pnma", "property": "refractive index and optical absorption", "method": {"name": "r²SCAN by independent particles, moved to HSE06's gap, without excitons, local fields, phonons or spin–orbit coupling", "program": "dft", "known_error": "In our tests on 54 crystals with direct gaps over 1.2 eV, it missed the refractive index measured below the gap by 3% on average, while Abbe numbers were about a quarter too high, and absorption near the edge was often only half the measured."}, "notes": ["The remaining notes are on the crystal's structure and ground state.", "The ground state's two gaps alone don't show whether spin–orbit coupling has inverted the bands."], "caution": "The crystal's structure or ground state is in some doubt; see the notes after the results.", "values": {"refractive_index_at_long_wavelengths": 3.8, "electronic_permittivity": 14.4, "refractive_index_at_589_nm": 4.4, "refractive_index_at_589_nm_by_polarisation": {"along a": 4.33, "along b": 3.65, "along c": 5.1}, "birefringence_at_long_wavelengths": 0.152, "birefringence_at_589_nm": 1.444, "abbe_number": null, "onset_of_direct_absorption_at_1_per_μm_eV": 1.11, "onset_above_band_gap_eV": 0.72, "onset_of_direct_absorption_at_10_per_μm_eV": 1.5, "direct_absorption_at_589_nm_per_μm": 69, "efficiency_of_an_ideal_solar_cell_0.5_μm_thick_by_direct_absorption_percent": 5.7}, "structure": {"cell": {"a": 7.926, "b": 5.067, "c": 9.532}, "sites": [["Ca", "4c", 0.0216, 0.25, 0.1839], ["Ca", "4c", 0.1574, 0.25, 0.5715], ["Sn", "4c", 0.2508, 0.25, 0.8921]], "relaxed_in": "r²SCAN", "starting_structure": "a calculated one from the Materials Project"}, "ground_state": {"method": "r²SCAN", "program": "dft", "energy_above_hull_meV_per_atom": 0, "magnetic_order": "none"}, "notes_on_the_results": {"notes": ["Every transition is moved up by 0.08 eV, which makes the least direct gap 0.39 eV, as in HSE06. That is also its band gap.", "The transition across r²SCAN's least direct gap, at Γ, is forbidden or nearly so: its Kane energy 2|p|²/m is under 0.01 eV. The first transition at that point whose mean Kane energy is 1 eV or more lies 0.72 eV higher.", "Direct absorption that is under 1 per μm, but can still matter in a thick piece, begins at the least direct gap of 0.39 eV.", "Some polarisation reaches 1 per μm at 1.09 eV, and at 1.36 eV all of them do, a spread of 0.27 eV. By axis, it is first reached at 1.25 eV along a, 1.09 eV along b and 1.36 eV along c.", "Up to 7 eV, the mean ε₂, smoothed, has peaks of 27 at 2.1 eV and 4.4 at 6.2 eV.", "Light of 589 nm lies above the direct gap, so the index there is the real part of a complex one, which we haven't tested and which can change fast with the wavelength. The mean index doesn't rise from 656 nm to 486, where it is 4.92 and 2.89, so it has no Abbe number.", "Sunlight (AM1.5G) offers 67.0 mA/cm² above the band gap of 0.39 eV, of which a film 500 nm thick on a mirror, with no reflection at its front, absorbs 44.1. With only the radiative loss of a perfect absorber with that gap, a film's efficiency would be 5.7%.", "The onsets share the error of HSE06's gap. In our tests on 27 semiconductors to which it gave under 1 eV, HSE06 missed the measured gap by 0.2 eV on average.", "The remaining notes are on the crystal's structure and ground state.", "In r²SCAN, a gap as narrow as this crystal's is often half the real one, or less."]}, "run_times": {"this_property": ["HSE06 single point with band energies (12 atoms, 54 k-points, bands at 3 k-points): 41 s on 16 vCPUs (Intel Xeon).", "r²SCAN single point with independent-particle optics, 2 runs (12 atoms, 90 k-points): 32 s (1 k-point for the optics, 57 empty bands) and 13 min (107 empty bands) on 4 vCPUs (AMD EPYC).", "Together these used 65 vCPU-minutes."]}}